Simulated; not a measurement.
{"formula": "MgGa2O4", "space_group": "P4_122", "property": "Seebeck coefficient against doping and temperature", "of": {"carriers": "electrons"}, "method": {"name": "Boltzmann equation at a constant relaxation time, on r²SCAN's bands with spin–orbit coupling", "program": "The DFT code and BoltzTraP2 26.3.1", "known_error": "In our only tests with gaps over 1 eV in r²SCAN, on three oxides and TiCoSb, whose gaps reach 2.2 eV, it fell short of all 14 measured coefficients, typically by a third. Our checks add no k-points between the lines that a note describes, so a value can occasionally be off by several times what they show, above all where many bands cross near an edge, as in a supercell."}, "notes": ["Each mass is that of one parabolic band with as many electrons and the same conductivity or Seebeck coefficient.", "The values without an axis are for grains of all orientations side by side.", "While one sign of carrier conducts, the coefficient depends on how the relaxation time changes with energy, and not on its length. The second set of values has scattering in proportion to the density of states, which in doped crystals missed measurements by more, nearly always falling short, and sometimes had the wrong sign.", "The highest power factor is sought among the dopings of 10¹⁷ to 10²¹ per cm³ that give the coefficient the carriers' own sign, and leave the Fermi level within 0.5 eV of the gap.", "Doping only moves the Fermi level in the static crystal's bands, which is crude at 10²¹ per cm³. Phonon drag and polarons are left out, and whether the crystal can be so doped or so heated isn't calculated.", "The remaining notes are on the crystal's structure and ground state.", "The gap in r²SCAN is typically 20 to 30% too narrow, by our tests."], "structure": {"cell": {"a": 5.849, "c": 8.264}, "sites": [["Mg", "4a", 0, 0.2448, 0], ["Ga", "4b", 0.5, 0.2427, 0], ["Ga", "4c", 0.2533, 0.2533, 0.375], ["O", "8d", 0.0106, 0.2579, 0.751], ["O", "8d", 0.258, 0.4865, 0.9899]], "relaxed_in": "r²SCAN", "starting_structure": "a calculated one from the Open Quantum Materials Database"}, "values": {"net_doping_per_cm3": [1e+18, 1e+19, 1e+20, 1e+21], "seebeck_coefficient_microvolt_per_K": {"300 K": [-340, -157, -43, null], "600 K": [-430, -237, -84, null], "900 K": [-484, -289, -118, null]}, "seebeck_coefficient_with_scattering_by_density_of_states_microvolt_per_K": {"300 K": [-295, null, -25, null], "600 K": [-382, -192, -52, null], "900 K": [-433, -239, -78, null]}, "seebeck_coefficient_by_axis_microvolt_per_K": {"a": {"300 K": [-340, -157, -43, null], "600 K": [-430, -237, -84, null], "900 K": [-484, -289, -118, null]}, "c": {"300 K": [null, null, null, null], "600 K": [-430, -237, -84, null], "900 K": [-483, -288, -118, null]}}, "conductivity_over_relaxation_time_1e18_per_ohm_m_s": {"300 K": [0.092, 0.9, 8.3, null], "600 K": [0.088, 0.88, 8.2, null], "900 K": [0.086, 0.85, 8.0, null]}, "conductivity_over_relaxation_time_by_axis_1e18_per_ohm_m_s": {"a": {"300 K": [0.092, 0.91, 8.3, null], "600 K": [0.089, 0.88, 8.2, null], "900 K": [0.086, 0.85, 8.0, null]}, "c": {"300 K": [null, 0.9, 8.2, null], "600 K": [0.088, 0.87, 8.1, null], "900 K": [0.085, 0.84, 7.9, null]}}, "fermi_level_above_the_conduction_band_bottom_eV": {"300 K": [-0.03, 0.04, 0.24, null], "600 K": [-0.13, 0.0, 0.24, null], "900 K": [-0.24, -0.05, 0.22, null]}, "conductivity_mass_in_electron_masses": {"300 K": [0.31, 0.31, 0.34, null], "600 K": [0.32, 0.32, 0.34, null], "900 K": [0.33, 0.33, 0.35, null]}, "seebeck_mass_in_electron_masses": {"300 K": [0.3, 0.3, 0.31, null], "600 K": [0.3, 0.31, 0.31, null], "900 K": [0.31, 0.31, 0.32, null]}, "highest_power_factor_over_relaxation_time_1e10_W_per_m_K2_s": {"300 K": 2.3, "600 K": 6.3, "900 K": 11}, "doping_at_that_power_factor_per_cm3": {"300 K": 1e+19, "600 K": 4e+19, "900 K": 8e+19}, "seebeck_coefficient_at_that_power_factor_microvolt_per_K": {"300 K": -131, "600 K": -136, "900 K": -135}, "gap_of_these_bands_eV": 3.68}, "ground_state": {"method": "r²SCAN", "program": "dft", "energy_above_hull_meV_per_atom": 0, "magnetic_order": "none"}, "notes_on_the_results": {"notes": ["The bands have a gap of 3.68 eV, against a gap of 3.68 eV without spin–orbit coupling.", "Within 0.3 eV of their bottom, the conduction bands have minima at Γ (one valley).", "The sums count the calculated bands' states within 1.2 eV of the band edges, with BoltzTraP2's limit on the Fermi function's argument (fd._FD_XMAX) set to 60. For the second set, our script finds the mean squared velocity at each energy in bins of 0.005 meV, on up to eight randomly shifted k-meshes.", "BoltzTraP2 interpolated the bands from 369 k-points that symmetry leaves distinct, and misses further points near the edges by about 2 meV. The crystal's lattice planes lie up to 8.3 Å apart, so each k-point near a band edge was put on a line of 12 across the zone, at right angles to those planes. As a check, the sums were repeated with lines of half as many, and with a Fourier series that is smoother from one line to the next, each time with other random shifts. That changes the given tables of Seebeck coefficients and conductivities by 5% or less, with a coefficient's size taken as at least 86 μV/K and at most 500. Any that it changes by over 5%, or doesn't give, is null, as is an axis's coefficient wherever its conductivity is. So is any mass or power factor that rests on one, or itself changes by over 10%, or whose best doping isn't settled.", "A Seebeck coefficient is also null where the Fermi level would lie over 0.5 eV beyond the gap, which wasn't calculated."]}, "run_times": {"this_property": ["r²SCAN+SOC single point with band energies, 3 runs (28 atoms, 36 k-points): from 39 s (bands at 24 k-points) to 1.7 min (bands at 117 k-points) on 16 vCPUs (AMD EPYC), summing to 3.0 min.", "r²SCAN+SOC single point with band energies, 2 runs (28 atoms, 36 k-points): 3.2 min (bands at 112 k-points) and 4.3 min (bands at 113 k-points) on 16 vCPUs (Intel Xeon).", "BoltzTraP2, band interpolation and Boltzmann transport, 3 runs (28 atoms, 40 bands): from 43 s (244 irreducible k-points) to 53 s (369 irreducible k-points) on 4 vCPUs (Intel Xeon), summing to 2.4 min.", "BoltzTraP2, band interpolation and search for valleys (28 atoms, 40 bands, 150 irreducible k-points): 3 s on 4 vCPUs (Intel Xeon).", "Together these used 3.0 vCPU-hours."]}}